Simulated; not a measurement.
{"formula": "C12H8F2N2", "space_group": "P2_1/c", "property": "electric field gradients and quadrupole couplings", "method": {"name": "r²SCAN+rVV10", "program": "dft", "known_error": "In our tests on 74 crystals, 83 quadrupole couplings of various elements lay typically 10% from the measured ones, and within 25% four times in five, though small ones can be far off."}, "notes": ["The gradients are for atoms at rest. Vzz is the tensor's principal value of largest size. A coupling is the size of eQVzz/h, for the isotope's tabulated quadrupole moment Q (Stone, IAEA, INDC(NDS)-0833, 2021). A site's number counts its element's sites in the structure's order.", "Our tests had no ²H, and no ¹⁴N in a molecule. Where water or a CH₃, NH₃ or NH₄ group turns, a measured coupling is an average, and can be far smaller."], "caution": "Some of these results are doubtful; see the notes after them.", "values": {"sites": {"C1": {"Vzz_1e21_V_per_m2": 3.13, "asymmetry": 0.26}, "C2": {"Vzz_1e21_V_per_m2": -1.83, "asymmetry": 0.48}, "C3": {"Vzz_1e21_V_per_m2": 2.93, "asymmetry": 0.06}, "C4": {"Vzz_1e21_V_per_m2": -4.48, "asymmetry": 0.8}, "C5": {"Vzz_1e21_V_per_m2": 3.18, "asymmetry": 0.11}, "C6": {"Vzz_1e21_V_per_m2": 2.21, "asymmetry": 0.28}, "H1": {"Vzz_1e21_V_per_m2": 2.84, "asymmetry": 0.03, "isotope": "2H", "quadrupole_coupling_size_MHz": 0.196, "highest_NQR_line_MHz": 0.149}, "H2": {"Vzz_1e21_V_per_m2": 2.79, "asymmetry": 0.07, "isotope": "2H", "quadrupole_coupling_size_MHz": 0.193, "highest_NQR_line_MHz": 0.148}, "H3": {"Vzz_1e21_V_per_m2": 2.89, "asymmetry": 0.05, "isotope": "2H", "quadrupole_coupling_size_MHz": 0.2, "highest_NQR_line_MHz": 0.153}, "H4": {"Vzz_1e21_V_per_m2": 2.88, "asymmetry": 0.07, "isotope": "2H", "quadrupole_coupling_size_MHz": 0.199, "highest_NQR_line_MHz": 0.153}, "N": {"Vzz_1e21_V_per_m2": -11.0, "asymmetry": 0.27, "Vzz_axis": "at 59° to its shortest bond (to N)", "isotope": "14N", "quadrupole_coupling_size_MHz": 5.42, "highest_NQR_line_MHz": 4.43}, "F": {"Vzz_1e21_V_per_m2": 27.4, "asymmetry": 0.21}}}, "structure": {"cell": {"a": 9.754, "b": 3.652, "c": 12.963, "beta": 95.8}, "sites": [["C", "4e", 0.1159, 0.1176, 0.337], ["C", "4e", 0.1506, 0.5233, 0.9369], ["C", "4e", 0.2115, 0.1244, 0.2653], ["C", "4e", 0.2852, 0.6498, 0.9615], ["C", "4e", 0.3446, 0.5072, 0.7924], ["C", "4e", 0.3825, 0.6435, 0.8912], ["H", "4e", 0.0123, 0.2202, 0.3183], ["H", "4e", 0.1834, 0.2342, 0.1882], ["H", "4e", 0.4193, 0.5053, 0.736], ["H", "4e", 0.4849, 0.749, 0.914], ["N", "4e", 0.0614, 0.5441, 0.0147], ["F", "4e", 0.3212, 0.7124, 0.5567]], "relaxed_in": "r²SCAN+rVV10", "starting_structure": "a measured one from the Crystallography Open Database"}, "ground_state": {"method": "r²SCAN+rVV10", "program": "dft", "energy_above_hull_meV_per_atom": 386, "magnetic_order": "none"}, "notes_on_the_results": {"notes": ["By Löwdin's projections, N's p orbital along the axis of Vzz holds 1.56 electrons, and the two across it 1.06 each on average. These counts move charge from anions to cations, so they compare only between sites with like neighbours, and to about 0.03 electron. In our tests such counts followed large changes of a gradient, but not always those of about 10%.", "Where the asymmetry is near 1, Vzz's sign and axis say little.", "The remaining notes are on the crystal's structure and ground state.", "In our tests on crystals of molecules, so narrow a gap in r²SCAN+rVV10 was typically 25 to 40% narrower than HSE06's, which may itself be too narrow."]}, "run_times": {"this_property": ["r²SCAN+rVV10 single point with electric field gradients (48 atoms, 84 k-points): 11 s on 16 vCPUs (AMD EPYC).", "r²SCAN+rVV10 single point (48 atoms, 84 k-points): 12 s on 16 vCPUs (AMD EPYC).", "Together these used 6.1 vCPU-minutes."]}}